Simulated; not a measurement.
{"formula": "Y4RhIn", "space_group": "C2/c", "property": "magnetic ground state among collinear orders", "method": {"name": "r²SCAN", "program": "dft", "known_error": "On metals with no moment on V to Ni or in an f shell in our tests, it told rightly whether a magnet has a net moment or is an antiferromagnet in 4 of 7, gave moments to 7 of 18 that have no magnetic order, and made weak magnets' moments several times too large. Its competing phases and elements may have used any of our builds. Put on one zero, their energies agreed within 0.13 meV per atom in nine of ten, but about one magnetic run in fifty ended in another state."}, "notes": ["The moments are spins alone, and a site's is that within a sphere whose radius is about 0.4 of its atom's shortest bond.", "The polarisation is averaged over about 0.1 eV."], "caution": "Some of these results are doubtful; see the notes after them.", "values": {"magnetic_order": "ferromagnetic", "kind_of_order_is_decided_in_this_method": false, "net_moment_μB_per_formula_unit": 0.19, "magnetisation_T": 0.014, "site_moments_μB": {"Rh": 0.06}, "spin_polarisation_at_fermi_level_percent": 10, "list_of_orders": [{"order": "parallel spins", "energy_meV_per_magnetic_atom": 0}, {"order": "no moments", "energy_meV_per_magnetic_atom": 16.9}]}, "structure": {"cell": {"a": 8.785, "b": 12.965, "c": 6.143, "beta": 107.31}, "sites": [["Y", "8f", 0.1092, 0.168, 0.0464], ["Y", "8f", 0.2121, 0.4213, 0.394], ["Rh", "4e", 0, 1.0007, 0.25], ["In", "4e", 0, 0.625, 0.25]], "relaxed_in": "r²SCAN", "starting_structure": "a calculated one from the Alexandria database"}, "ground_state": {"method": "r²SCAN", "program": "dft", "energy_above_hull_meV_per_atom": 78}, "notes_on_the_results": {"notes": ["By their coarse meshes of k-points, the list's energies can be several meV off.", "The crystal lies 78 meV per atom above another structure of this formula, one built by analogy with a form of Tb₄RhIn, in space group F-43m.", "The magnetic order is undecided, since a rougher run with opposed spins, which are slight within the atomic spheres, ended near or below parallel spins and wasn't followed up. The values are for the lowest of the other states. DFT often gives a metal weak moments that the real one lacks, so this one's may not be real.", "No state is clearly lower than this one, of those found from eight collinear starts. The list's distances and energies, per Rh, are from rougher runs with fewer k-points, on the structure relaxed from parallel spins. With the two compared states relaxed and with the full k-points, the best other state lies 16.9 meV per Rh higher. One rougher run, whose opposed spins are slight within the atomic spheres, ended 2.0 meV per Rh above parallel spins, and isn't counted among the other states. So parallel spins may lead by less or not at all."]}}